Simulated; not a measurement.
{"formula": "RbVCl5", "space_group": "Imm2", "property": "relaxed structure and formation energy", "method": {"name": "r²SCAN+U+rVV10 (U = 1 eV on V)", "program": "dft", "known_error": "On oxides and halides with a U in our tests, it missed measured formation enthalpies by 0.03 eV per atom and volumes by 2% on average. Its competing phases and elements may have used any of our builds. Put on one zero, their energies agreed within 0.13 meV per atom in nine of ten, but about one magnetic run in fifty ended in another state."}, "notes": ["A learned potential took the relaxation's first steps, and DFT finished it. No distortion of lower symmetry was looked for, except any that an order of spins or orbitals brings, so the crystal may be unstable against one.", "The hull is built from a list of measured and predicted phases of these elements, in the same method. Most of those were relaxed by a learned potential and then loosely by DFT, which in a few left the potential's cell as it was.", "The energies of the metals with a U, and of O₂, F₂ and Cl₂, each have a shift that is fitted to measured formation enthalpies.", "A label such as Cl1 counts that element's sites, in the structure's order.", "The formation energy is relative to bcc Rb, V's fitted energy and Cl₂'s fitted energy.", "Our list of phases has no other structure of this formula, so none was compared.", "In our tests on five chlorides and bromides, the gap in r²SCAN with a U was up to 1.5 eV too narrow.", "r²SCAN+U+rVV10 can choose the wrong magnetic order, or give one to a crystal that really has none.", "A U can give moments to a compound with one d electron that really has none, as it does the metal SrVO₃, and VO₂, whose ions really pair."], "caution": "Some of these results are doubtful; see the notes after them.", "structure": {"cell": {"a": 7.287, "b": 10.558, "c": 6.103}, "sites": [["Rb", "2a", 0, 0, 0], ["V", "2b", 0, 0.5, 0.1643], ["Cl", "2b", 0, 0.5, 0.5262], ["Cl", "4c", 0.2258, 0, 0.5137], ["Cl", "4d", 0, 0.2832, 0.1687]], "relaxed_in": "r²SCAN+U+rVV10 (U = 1 eV on V)", "before_relaxation": {"source": "a calculated one from the Alexandria database", "space_group": "Imm2", "cell": {"a": 7.56, "b": 10.562, "c": 6.597}, "sites": [["Rb", "2a", 0, 0, 0], ["V", "2b", 0, 0.5, 0.1933], ["Cl", "2b", 0, 0.5, 0.5279], ["Cl", "4c", 0.2382, 0, 0.5429], ["Cl", "4d", 0, 0.2822, 0.1933]]}}, "values": {"formation_energy_eV_per_atom": -1.463, "energy_above_hull_meV_per_atom": 125, "band_gap_eV": 1.11, "gap_is_direct": false, "least_direct_gap_eV": 1.21, "density_g_per_cm3": 2.22, "volume_Å3_per_atom": 33.54, "magnetic_order": "ferromagnetic", "kind_of_order_is_decided_in_this_method": false, "net_moment_μB_per_formula_unit": 1.0, "dimensions_of_bonding": 3, "is_polar": true, "nearest_neighbours_Å": {"V–Cl": 2.2, "Rb–Cl": 3.16}, "neighbours": {"Rb": "8 Cl at 3.16 to 3.65 Å [distorted RbCl₈ hexagonal bipyramid]", "V": "5 Cl (2 at 2.20, 1 at 2.21 and 2 at 2.29 Å) [VCl₅ trigonal bipyramid]", "Cl1": "1 V at 2.21 Å and 2 Rb at 3.65 Å", "Cl2": "1 V at 2.20 Å and 2 Rb at 3.39 and 3.54 Å", "Cl3": "1 V at 2.29 Å and 1 Rb at 3.16 Å"}, "lowest_mixture_of_other_formulas": [{"formula": "Rb2VCl6", "space_group": "Fm-3m", "share_of_atoms": 0.643, "formation_energy_eV_per_atom": -1.79, "structure_is_from": "the Materials Project"}, {"formula": "VCl4", "space_group": "P2/m", "share_of_atoms": 0.357, "formation_energy_eV_per_atom": -1.225, "structure_is_by_analogy": true}], "energy_above_that_mixture_meV_per_atom": 125}, "notes_on_the_results": {"notes": ["Another state ties with parallel spins, which are shown by convention.", "The lowest orders that were compared lie within 1 meV per magnetic atom of each other, so in this method the crystal would order only below about 10 K, if at all, unless other pairs of spins couple more strongly.", "The magnetic order is undecided, since the lowest states are too close to rank with confidence.", "The gap depends on the order: in r²SCAN+U+rVV10 and on the same k-points, another state, with opposed spins and no net moment, has a gap that is 0.06 eV wider.", "Occupations of the d shells' natural orbitals, out of 1 for each spin, with U = 1 eV on V: V, majority 0.99, 0.40, 0.32, 0.31, 0.23 and minority 0.35, 0.26, 0.24, 0.17, 0.12.", "The electrons with a U may settle in several states, and this is the lowest that a search found in this cell.", "The band gap is indirect, from the zone-boundary point k = (0, 1, 0) to a point near k = (0.21, 0, 0). Both edges of the gap belong to the majority spin. The least direct gap within one spin lies at a point near k = (0.46, 0, 0). Here k is in the reciprocal axes of the conventional cell."]}, "run_times": {"relaxation_and_ground_state": ["The learned potential PET-OMat, first guess at the structure, which DFT may not use (7 atoms): 6 s on 4 vCPUs (AMD EPYC).", "r²SCAN+U+rVV10 single point, 16 runs: from 5 s (7 atoms, 32 k-points, light settings) to 29 s (14 atoms, 36 k-points, spin-polarised, light settings) on 4 vCPUs (Intel Xeon), summing to 4.6 min.", "r²SCAN+U+rVV10 single point, 4 runs (spin-polarised): from 11 s (14 atoms, 48 k-points, light settings) to 35 s (14 atoms, 108 k-points) on 16 vCPUs (Intel Xeon), summing to 92 s.", "r²SCAN+U+rVV10 search for the lowest filling of the orbitals, 2 runs (7 atoms, 16 k-points, spin-polarised, light settings): 18 s to 3.5 min each on 4 vCPUs (Intel Xeon).", "r²SCAN+U+rVV10 relaxation, 2 runs (7 atoms, spin-polarised): 14 s (48 k-points, 2 steps) and 15 s (45 k-points, 8 steps) on 16 vCPUs (Intel Xeon).", "r²SCAN+U+rVV10 single point with band energies, 2 runs (7 atoms, 6×6×6 k-mesh, spin-polarised): 18 s (bands at 66 k-points) and 28 s (bands at 30 k-points) on 16 vCPUs (Intel Xeon).", "Together these used 79 vCPU-minutes."]}}